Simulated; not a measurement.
{"formula": "Ba2CdSi2O7", "space_group": "P-42_1m", "property": "spin–orbit splittings at the band edges", "method": {"name": "r²SCAN with spin–orbit coupling", "program": "dft", "known_error": "In our tests on 11 semiconductors with no atom heavier than tellurium, r²SCAN's split-off energies were typically 5% under the measured ones (in Carrier and Wei, arXiv:cond-mat/0403409), while its gaps are usually too narrow, and its spin splittings have had only one test against measurement (Sakano et al., arXiv:1205.3005)."}, "notes": ["The bands, and so the gap, were made self-consistent with spin–orbit coupling, with no atom moved.", "The remaining notes are on the crystal's structure and ground state.", "The gap in r²SCAN is typically 20 to 30% too narrow, by our tests."], "structure": {"cell": {"a": 8.499, "c": 5.382}, "sites": [["Ba", "4e", 0.1655, 0.6655, 0.4904], ["Cd", "2a", 0, 0, 0], ["Si", "4e", 0.3669, 0.8669, 0.0549], ["O", "2c", 0, 0.5, 0.8578], ["O", "4e", 0.3585, 0.8585, 0.7576], ["O", "8f", 0.0757, 0.2076, 0.8008]], "relaxed_in": "r²SCAN", "starting_structure": "a guess, made by putting other elements into another crystal's structure, and relaxing or resizing it with learned potentials"}, "values": {"r²SCAN_gap_without_the_coupling_eV": 3.94, "r²SCAN_gap_with_the_coupling_eV": 3.94, "valence_top_at": "Z", "conduction_bottom_at": "Γ", "valence_spin_splitting_meV": 0, "valence_spin_splitting_coefficient_α_eV_Å": "under 0.05", "conduction_spin_splitting_meV": 0, "conduction_spin_splitting_coefficient_α_eV_Å": "under 0.05"}, "ground_state": {"method": "r²SCAN", "program": "dft", "energy_above_hull_meV_per_atom": 0, "magnetic_order": "none"}, "notes_on_the_results": {"notes": ["Without the coupling, neither edge is a threefold level that lies clear of the other bands, so no split-off energy is given.", "Spins at the valence edge: the band's two branches lie within 1 meV of each other. Near Z they have no splitting that is linear in k, or one with a coefficient under 0.05 eV Å. The fit gives about 0.013, which is too small to be resolved here.", "Spins at the conduction edge: the band's two branches lie within 1 meV of each other. Near Γ they have no splitting that is linear in k, or one with a coefficient under 0.05 eV Å."]}, "run_times": {"this_property": ["r²SCAN+SOC single point with band energies (24 atoms, 24 k-points, with a search for the band edges over many further k-points): 3.7 min on 16 vCPUs (Intel Xeon)."]}}